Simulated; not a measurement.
{"formula": "FeIr2Al8", "space_group": "Immm", "property": "altermagnetism and spin splitting", "method": {"name": "r²SCAN", "program": "dft", "known_error": "Its classing of a given order agreed with a second analysis for all 137 antiferromagnets in our tests, so it is as sure as the calculated order and structure."}, "notes": ["The values leave out spin–orbit coupling.", "The remaining notes are on the crystal's structure and ground state.", "r²SCAN puts the magnetic metals Cr, Fe and Co too low in energy beside many of their compounds, so one that has been made can seem unstable, most of all where that element is among its competing phases.", "r²SCAN can give a metal moments that are too large, or that the real one lacks, and can choose the wrong order."], "structure": {"cell": {"a": 4.044, "b": 7.409, "c": 10.76}, "sites": [["Fe", "2a", 0, 0, 0], ["Ir", "4i", 0, 0, 0.2976], ["Al", "4h", 0, 0.1813, 0.5], ["Al", "4j", 0.5, 0, 0.1357], ["Al", "8l", 0, 0.2804, 0.1584]], "relaxed_in": "r²SCAN", "starting_structure": "a calculated one from the Alexandria database"}, "values": {"is_altermagnet": false, "largest_spin_moment_within_a_sphere_μB": 1.88}, "ground_state": {"method": "r²SCAN", "program": "dft", "energy_above_hull_meV_per_atom": 42, "magnetic_order": "antiferromagnetic"}, "notes_on_the_results": {"notes": ["In the calculated order, spins are opposed in all of the Fe–Fe pairs at 4.04 Å. The real crystal's pattern can be another.", "It isn't an altermagnet, since a translation takes one spin's atoms to the other's, which makes the two spins' bands the same at every k-point. None of the orders that were searched is one."]}}